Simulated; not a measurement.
{"formula": "ZnPdTeO6", "space_group": "P-31c", "property": "infrared spectrum", "method": {"name": "r²SCAN, from the harmonic vibrations at Γ and the Born charges", "program": "dft", "known_error": "In our tests of r²SCAN on 200 measured infrared and Raman lines of 41 crystals, half of the frequencies were within 1.6% and nine in ten within 7%, soft ones worst, but no intensity was compared with a measurement."}, "notes": ["By symmetry, the optical modes are 3A1g + 8Eg, seen in Raman spectra alone; 5A2u + 9Eu, seen in infrared spectra alone; and 4A1u + 5A2g, seen in neither.", "Only a few kinds of bond are examined in naming a mode's motion, so it may also stretch others.", "The lines are at their harmonic, transverse frequencies. Stability away from Γ wasn't calculated. Intensities are areas, averaged over directions and for a mole of the formula as it's written. A relative one has the largest as 100, and is null where symmetry forbids the line. Brackets give the direction of the field that is absorbed. Only the main shares of the kinetic energy are given.", "The values leave out spin–orbit coupling.", "The remaining notes are on the crystal's structure and ground state.", "The gap of an oxide of Zn, Cd, In or tetravalent Sn in r²SCAN is often half the real one."], "structure": {"cell": {"a": 5.09, "c": 8.953}, "sites": [["Zn", "2b", 0, 0, 0], ["Pd", "2c", "1/3", "2/3", 0.25], ["Te", "2d", "2/3", "1/3", 0.25], ["O", "12i", 0.0083, 0.3547, 0.6316]], "relaxed_in": "r²SCAN", "starting_structure": "a calculated one from the Alexandria database"}, "values": {"infrared_active_lines": 14, "strongest_line_cm-1": 530, "its_intensity_km_per_mol": 3201, "total_intensity_km_per_mol": 5385, "highest_polar_longitudinal_frequency_cm-1": 694, "lines": [{"frequency_cm-1": 73, "symmetry": "Eg", "relative_intensity": null, "raman_active": true, "kinetic_energy": "Te 39%, Pd 34%, O 27%"}, {"frequency_cm-1": 130, "symmetry": "Eu (⊥ c)", "relative_intensity": 0, "raman_active": false, "kinetic_energy": "Zn 97%"}, {"frequency_cm-1": 133, "symmetry": "A2u (∥ c)", "relative_intensity": 7, "raman_active": false, "kinetic_energy": "Zn 75%"}, {"frequency_cm-1": 137, "symmetry": "A2g", "relative_intensity": null, "raman_active": false, "kinetic_energy": "Te 48%, Pd 30%, O 22%"}, {"frequency_cm-1": 152, "symmetry": "Eu (⊥ c)", "relative_intensity": 8, "raman_active": false, "kinetic_energy": "Zn 83%"}, {"frequency_cm-1": 183, "symmetry": "A2g", "relative_intensity": null, "raman_active": false, "kinetic_energy": "Pd 52%, Te 39%"}, {"frequency_cm-1": 185, "symmetry": "A1u", "relative_intensity": null, "raman_active": false, "kinetic_energy": "Zn 99%"}, {"frequency_cm-1": 195, "symmetry": "A2u (∥ c)", "relative_intensity": 0, "raman_active": false, "kinetic_energy": "Te 54%, Pd 33%"}, {"frequency_cm-1": 236, "symmetry": "Eu (⊥ c)", "relative_intensity": 0, "raman_active": false, "kinetic_energy": "O 96%"}, {"frequency_cm-1": 265, "symmetry": "A2u (∥ c)", "relative_intensity": 0, "raman_active": false, "kinetic_energy": "O 87%"}, {"frequency_cm-1": 286, "symmetry": "Eg", "relative_intensity": null, "raman_active": true, "kinetic_energy": "O 83%"}, {"frequency_cm-1": 302, "symmetry": "A2g", "relative_intensity": null, "raman_active": false, "kinetic_energy": "O 97%"}, {"frequency_cm-1": 318, "symmetry": "Eu (⊥ c)", "relative_intensity": 15, "raman_active": false, "kinetic_energy": "Te 50%, O 27%, Pd 22%"}, {"frequency_cm-1": 325, "symmetry": "Eg", "relative_intensity": null, "raman_active": true, "kinetic_energy": "Te 43%, O 33%, Pd 24%"}, {"frequency_cm-1": 351, "symmetry": "Eu (⊥ c)", "relative_intensity": 2, "raman_active": false, "kinetic_energy": "O 76%, Pd 22%"}, {"frequency_cm-1": 366, "symmetry": "A1u", "relative_intensity": null, "raman_active": false, "kinetic_energy": "O 100%"}, {"frequency_cm-1": 381, "symmetry": "Eg", "relative_intensity": null, "raman_active": true, "kinetic_energy": "O 86%"}, {"frequency_cm-1": 398, "symmetry": "A1g", "relative_intensity": null, "raman_active": true, "kinetic_energy": "O 100%"}, {"frequency_cm-1": 530, "symmetry": "Eu (⊥ c)", "relative_intensity": 100, "raman_active": false, "kinetic_energy": "O 81%, Pd 18%", "motion": "stretches Pd–O"}, {"frequency_cm-1": 533, "symmetry": "Eg", "relative_intensity": null, "raman_active": true, "kinetic_energy": "O 90%", "motion": "stretches Pd–O"}, {"frequency_cm-1": 546, "symmetry": "Eg", "relative_intensity": null, "raman_active": true, "kinetic_energy": "O 93%", "motion": "stretches Pd–O"}, {"frequency_cm-1": 556, "symmetry": "A2g", "relative_intensity": null, "raman_active": false, "kinetic_energy": "O 91%", "motion": "stretches Te–O and Pd–O"}, {"frequency_cm-1": 567, "symmetry": "Eu (⊥ c)", "relative_intensity": 1, "raman_active": false, "kinetic_energy": "O 99%", "motion": "stretches Pd–O"}, {"frequency_cm-1": 575, "symmetry": "A2u (∥ c)", "relative_intensity": 0, "raman_active": false, "kinetic_energy": "O 92%", "motion": "stretches Pd–O and Te–O"}, {"frequency_cm-1": 579, "symmetry": "A1g", "relative_intensity": null, "raman_active": true, "kinetic_energy": "O 100%", "motion": "stretches Pd–O"}, {"frequency_cm-1": 585, "symmetry": "A1u", "relative_intensity": null, "raman_active": false, "kinetic_energy": "O 100%", "motion": "stretches Pd–O"}, {"frequency_cm-1": 593, "symmetry": "Eg", "relative_intensity": null, "raman_active": true, "kinetic_energy": "O 96%", "motion": "stretches Te–O"}, {"frequency_cm-1": 599, "symmetry": "Eu (⊥ c)", "relative_intensity": 5, "raman_active": false, "kinetic_energy": "O 97%", "motion": "stretches Te–O"}, {"frequency_cm-1": 609, "symmetry": "A2u (∥ c)", "relative_intensity": 21, "raman_active": false, "kinetic_energy": "O 76%", "motion": "stretches Te–O and Pd–O"}, {"frequency_cm-1": 644, "symmetry": "Eg", "relative_intensity": null, "raman_active": true, "kinetic_energy": "O 92%", "motion": "stretches Te–O"}, {"frequency_cm-1": 661, "symmetry": "A1u", "relative_intensity": null, "raman_active": false, "kinetic_energy": "O 100%", "motion": "stretches Te–O"}, {"frequency_cm-1": 668, "symmetry": "Eu (⊥ c)", "relative_intensity": 8, "raman_active": false, "kinetic_energy": "O 93%", "motion": "stretches Te–O"}, {"frequency_cm-1": 669, "symmetry": "A1g", "relative_intensity": null, "raman_active": true, "kinetic_energy": "O 100%", "motion": "stretches Te–O"}, {"frequency_cm-1": 689, "symmetry": "A2g", "relative_intensity": null, "raman_active": false, "kinetic_energy": "O 81%", "motion": "stretches Pd–O and Te–O"}]}, "ground_state": {"method": "r²SCAN", "program": "dft", "energy_above_hull_meV_per_atom": 0, "magnetic_order": "none"}, "notes_on_the_results": {"notes": ["The Born charges, as means over directions and each element's atoms, are 2.95 for Zn, 2.69 for Pd, 4.96 for Te and −1.77 for O. A line's dipole needn't follow from the mean Born charges, since their principal values run from 1.45 to 3.31 for Pd, from 2.66 to 6.12 for Te and from −2.71 to −0.79 for O."]}, "run_times": {"this_property": ["r²SCAN DFPT Γ-point phonons, permittivity and Born charges with their ground state (18 atoms, 75 k-points, further k-points of its own for the field's response): 44 s on 16 vCPUs (AMD EPYC)."]}}